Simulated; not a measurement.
{"formula": "Nb5Ge3B", "space_group": "P6_3/mcm", "property": "plasma frequency and Fermi velocity", "method": {"name": "r²SCAN", "program": "The DFT code and BoltzTraP2 26.3.1", "known_error": "In our tests on 28 metals, its plasma frequencies missed the measured ones by 13% in the median and were mostly too high, most of all in the magnets Fe and FeSn, at 1.7 and 2.6 times the measured."}, "notes": ["BoltzTraP2 interpolated the bands from 171 irreducible k-points. The sums over the Fermi surface are at 300 K, without spin–orbit coupling. The plasma frequency is Drude's, unscreened. All electrons are taken to have one mean free path λ, which isn't calculated. Correlations that make electrons heavier are left out."], "structure": {"cell": {"a": 7.743, "c": 5.325}, "sites": [["Nb", "4d", "1/3", "2/3", 0], ["Nb", "6g", 0.2442, 0, 0.25], ["Ge", "6g", 0.5993, 0, 0.25], ["B", "2b", 0, 0, 0]], "relaxed_in": "r²SCAN", "starting_structure": "a calculated one from the Materials Project"}, "values": {"plasma_frequency_eV": 3.32, "rms_fermi_velocity_1e5_m_per_s": 3.6, "resistivity_times_mean_free_path_1e-16_ohm_m2": 17.4, "lowest_plasma_frequency_eV": 3.27, "highest_plasma_frequency_eV": 3.42, "resistivity_times_mean_free_path_along_best_axis_1e-16_ohm_m2": 16.4, "resistivity_times_mean_free_path_along_worst_axis_1e-16_ohm_m2": 17.9}, "ground_state": {"method": "r²SCAN", "program": "dft", "energy_above_hull_meV_per_atom": 0, "magnetic_order": "none"}, "notes_on_the_results": {"notes": ["The plasma frequency is 3.27 eV in the ab plane and 3.42 along c, with a root mean square of 3.32. On their own k-mesh, these sums have 0.50 states per eV and atom at the Fermi level.", "The resistivity times λ is 17.9 × 10⁻¹⁶ Ω m² in the ab plane and 16.4 along c, with a harmonic mean of 17.4."]}, "run_times": {"this_property": ["r²SCAN single point with band energies, 5 runs (18 atoms, 200 k-points): from 10 s (bands at 35 k-points) to 30 s (bands at 320 k-points) on 16 vCPUs (AMD EPYC), summing to 98 s.", "BoltzTraP2, band interpolation and Boltzmann transport, 3 runs (18 atoms): from 2 s (9 bands, 171 irreducible k-points) to 3 s (8 bands, 84 irreducible k-points) on 4 vCPUs (AMD EPYC), summing to 8 s.", "Together these used 27 vCPU-minutes."]}}